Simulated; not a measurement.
{"formula": "NbO2", "space_group": "I4_1/a", "property": "point defect", "of": {"defect": "C on O's site", "site": ["O", "16f", 0.0127, 0.3743, 0.9899]}, "method": {"name": "r²SCAN supercell at one k-point, searched from several starting structures in PBEsol, relaxed in VASP, given its energies by single points in our DFT code, corrected for its size, and set against HSE06's band edges, with VASP's changes of energy in a larger supercell of 192 atoms", "program": "VASP 6.6.1 for the supercells' structures, with our DFT code for their energies, our DFT code for the band edges and the permittivity, and pydefect 0.10.1 for the correction", "known_error": "Twenty-four acceptors' levels were 0.26 eV from measured ones on average, and mostly too deep; formation energies were 0.5 eV off for Schottky and Frenkel pairs, nearly all in halides, and a like calculation of neutral oxygen vacancies was 0.8 eV off; those tests had no larger supercell, with which 21 acceptors' error fell from 0.22 to 0.16 eV. All those tests but the oxygen vacancies' had VASP's energies for the supercells, and not our DFT code's. The cells weren't relaxed again in our DFT code, which would usually change the energies only slightly. A capture's relaxation and emission peak are more sensitive to that."}, "notes": ["O₂ is taken as no richer than at 1000 K and 1 bar, and all else is at 0 K."], "caution": "Some of these results are doubtful; see the notes after them.", "structure": {"origin_choice": 2, "cell": {"a": 13.728, "c": 5.99}, "sites": [["Nb", "16f", 0.114, 0.1245, 0.4736], ["Nb", "16f", 0.1251, 0.3845, 0.2205], ["O", "16f", 0.0127, 0.3743, 0.9899], ["O", "16f", 0.0258, 0.3757, 0.5031], ["O", "16f", 0.125, 0.0129, 0.2573], ["O", "16f", 0.125, 0.0239, 0.7486]], "relaxed_in": "r²SCAN", "starting_structure": "a measured one from the Crystallography Open Database"}, "values": {"host_band_gap_eV": 1.5, "stable_charges": [0, -1, -2], "further_charges_may_be_stable": true, "transition_levels": [{"charges": "0/-1", "above_valence_band_eV": 1.01, "below_conduction_band_eV": 0.49}, {"charges": "-1/-2", "above_valence_band_eV": 1.07, "below_conduction_band_eV": 0.43}], "formation_energy_with_fermi_level_at_valence_band_top_eV": {"0": 2.13, "-1": 3.14, "-2": 4.21}, "formation_energy_with_fermi_level_in_mid_gap_eV": 2.13, "growth_for_these_energies": {"favours_the_defect": "most", "chemical_potentials_from_elements_at_0_K_eV": {"C": 0.0, "O": -3.54}, "in_equilibrium_with": ["solid Nb₁₂O₂₉ from the Materials Project", "solid Nb₆C₅ from the Materials Project"]}, "unpaired_electrons": {"0": 0, "-1": 1, "-2": 0}, "capture_of_a_carrier": {"charge_before": -1, "captures": "hole", "zero_phonon_line_eV": 1.01, "relaxation_energy_eV": null, "mean_phonon_energy_meV": null, "huang_rhys_factor": null, "classical_barrier_to_nonradiative_capture_eV": null, "emission_peak_if_radiative_eV": null, "emission_width_at_300_K_eV": null}}, "ground_state": {"method": "r²SCAN", "program": "our DFT code", "energy_above_hull_meV_per_atom": 0, "magnetic_order": "none"}, "notes_on_the_results": {"notes": ["The perfect crystal gains by a distortion that a defect or a carrier set off in another calculation, so it is probably unstable at 0 K, and these numbers are for the undistorted form.", "Charges from 0 to −2 were calculated, in a supercell of 96 atoms whose images lie 10.2 Å apart. There, at one mean-value k-point, away from Γ, VASP relaxed 56 defect structures with PBEsol, and then, with r²SCAN, the best at each charge that the defect held. A relaxation stops, often at its first step in the second functional, once it is predicted to gain under 4 meV more in the first or 8 meV in the second, and that gain is counted. One that runs out of steps may have up to 50 meV left. The size correction (after Kumagai and Oba) uses a static permittivity of 22 to 35 by axis. Each of three sites of O had its own search through the charges. The numbers here are for the site O1, on which the defect costs least in r²SCAN, to within 0.05 eV, at a charge of 0. Of the four sites that O has, only three were calculated.", "Aligned by the mean electrostatic potential, HSE06's valence-band top lies 0.48 eV below r²SCAN's, and its conduction-band bottom 0.33 eV above r²SCAN's, whose gap is 0.70 eV with the supercell's settings. Unless it is said below, a deep level stays put while those edges move, so its depth changes by that edge's shift.", "The formation energies and levels are from single points in our DFT code with r²SCAN, at the same k-point, on the structures that VASP relaxed: the perfect cell's and the defect's at charges of 0, −1 and −2. The elements' energies are our DFT code's too, as the chemical potentials are. The structures, the spins, the orbitals that decide which states count, the changes in the larger supercell and the relaxation that follows a capture are VASP's. So are r²SCAN's own gap and band edges above, and the energy by which the perfect crystal traps a carrier, which therefore compares only roughly with the energies here. Any other structure's energy is VASP's, plus the two codes' difference at the nearest of those charges.", "With r²SCAN, VASP also relaxed the states that are stable or nearly so in a larger supercell, of 192 atoms whose images lie 13.2 Å apart, and corrected them likewise. That changed their energies by −0.01 eV at 0, −0.07 eV at −1 and −0.06 eV at −2. The results include those changes, while the structures, the relaxation that follows a capture and any other state's energy are the first cell's. Counting from the valence-band top, the first cell alone gave (0/−1) at 1.07 eV; (−1/−2) at 1.07 eV.", "At a charge of −2, it has 3 Nb at 1.93 to 2.05 Å, where O had 3 Nb at 2.01 to 2.08 Å. At a charge of −1, with one unpaired electron and 77% of the atoms' spin on four Nb, it has 3 Nb at 1.97 to 2.04 Å, where O had 3 Nb at 2.01 to 2.08 Å. At a charge of 0, it has 3 Nb at 1.96 to 2.11 Å, where O had 3 Nb at 2.01 to 2.08 Å.", "At a charge of −1 the defect can capture a hole from the valence-band top, which frees 1.01 eV. The energy that the atoms then give to phonons is uncertain, since before they move the captured carrier may lie partly in a band, so it isn't given, and nor is what follows from it. Any error in HSE06's gap passes into these energies. The hole is taken from its band's edge, though by this method it first traps itself in this crystal, by 0.35 eV, which would lower the zero-phonon line by as much.", "No run was made at a positive charge, since the search stops where PBEsol shows no level of the defect's own for more holes, so such a state isn't ruled out. Not every starting structure settled in the search for a distortion that traps a hole at a charge of −2, so a lower state at a charge of −1 may have been missed.", "The levels on the other sites are only for information, and are from r²SCAN's energies in the first supercell, counted from HSE06's valence-band top. On O3 it costs 0.09 eV more in mid-gap, and has (0/−2) at 1.09 eV. On O4 it costs 0.12 eV more in mid-gap, and has (0/−2) unsettled at 1.25 eV. So a lower state on another site may have been missed.", "These further numbers aren't settled. At a charge of −1 the search for a trapped hole found one that is bound by 0.72 eV, but its level reached the gap's other edge, where this method can't follow it. The distortion that traps the hole costs 0.27 eV, so that its light would peak at 0.51 eV.", "The charge −1 is stable by only 0.03 eV, which is within this method's error, so it may not be stable at all. Only the nearest neighbours are listed, so longer bonds may be left out. An element's sites are numbered in the order in which the structure lists them.", "Another form of this crystal is 3 meV per atom lower, so this one may be unstable to a distortion that this supercell can't hold.", "The remaining notes are on the crystal's structure and ground state.", "At its size, the gap in r²SCAN is typically 20 to 40% too narrow, by our tests, and can be under half the real one."]}, "run_times": {"this_property": ["Our DFT code, r²SCAN single point, 5 runs: from 17 s (48 atoms, 24 k-points) to 1.9 min (96 atoms, 1 k-point, spin-polarised, charged cell) on 4 vCPUs, summing to 4.7 min.", "Our DFT code, HSE06 single point with band energies, 2 runs (48 atoms, 24 k-points): 2.1 min (bands at 1 k-point) and 3.0 min (bands at 2 k-points) on 32 vCPUs (AMD EPYC).", "Our DFT code, r²SCAN single point with band energies (48 atoms, 45 k-points, bands at 4 k-points): 8 s on 16 vCPUs (AMD EPYC).", "Our DFT code, r²SCAN DFPT Γ-point phonons, permittivity and Born charges with their ground state (48 atoms, 81 k-points, 81-point k-mesh for the density and further k-points of its own for the field's response): 5.2 min on 16 vCPUs (AMD EPYC 9R45).", "pydefect, finite-size charge corrections, 23 runs: 2 to 6 s each on 4 vCPUs, summing to 63 s.", "Its runs, timed or not, include those on the perfect crystal, and any on an element, but not those behind its hull of competing phases."]}}